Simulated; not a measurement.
{"formula": "RbGeCl3", "space_group": "P2_1/m", "property": "relaxed structure and formation energy", "method": {"name": "r²SCAN+rVV10", "program": "dft"}, "notes": ["The hull is built from a list of measured and predicted phases of these elements, in the same method. Most of those were relaxed by a learned potential and then loosely by DFT, which in a few left the potential's cell as it was.", "A label such as Cl1 counts that element's sites, in the structure's order.", "The formation energy is relative to bcc Rb, diamond Ge and Cl₂ molecules.", "The gap of a halide in r²SCAN+rVV10 is typically 25 to 35% too narrow, by our tests."], "values": {"formation_energy_eV_per_atom": -1.565, "energy_above_hull_meV_per_atom": 0, "cohesive_energy_eV_per_atom": 3.33, "band_gap_eV": 4.0, "gap_is_direct": true, "least_direct_gap_eV": 4.0, "density_g_per_cm3": 2.97, "volume_Å3_per_atom": 29.55, "magnetic_order": "none", "dimensions_of_bonding": 3, "is_polar": false, "nearest_neighbours_Å": {"Ge–Cl": 2.31, "Rb–Cl": 3.34}, "neighbours": {"Rb": "9 Cl at 3.34 to 3.64 Å", "Ge": "3 Cl (2 at 2.31 and 1 at 2.34 Å) [GeCl₃ trigonal pyramid]", "Cl1": "1 Ge at 2.34 Å and 3 Rb (1 at 3.36 and 2 at 3.64 Å)", "Cl2": "1 Ge at 2.31 Å and 3 Rb (1 at 3.34, 1 at 3.36 and 1 at 3.39 Å)"}, "shortest_distances_of_other_pairs_Å": {"Rb–Ge": 3.79, "Ge–Ge": 3.89}, "lowest_mixture_of_other_formulas": [{"formula": "Rb2GeCl6", "space_group": "Fm-3m", "share_of_atoms": 0.9, "formation_energy_eV_per_atom": -1.708, "structure_is_by_analogy": true}, {"formula": "Ge", "share_of_atoms": 0.1}], "energy_above_that_mixture_meV_per_atom": -28}, "measured": ["Measured at an unlisted temperature: a = 5.800 Å, b = 6.941 Å, c = 7.988 Å and β = 106.34° (Zeitschrift für Naturforschung B 33, 366, 1978; COD 7221358). The relaxed volume is 4.2% smaller. In the measured cell, the relaxed fractional coordinates put every atom within 0.06 Å of its measured place. One Rb atom's nearest Ge in the measured crystal lies at 3.98 Å, and in the relaxed one those two lie 3.79 Å apart. Either the calculation or the measurement may be at fault, since published coordinates are often much less sure than the cell.", "Measured: optical gap 3.9 eV (powder, UV-visible absorption edge).", "Measured: volume 30.86 Å³/atom (diffraction)."], "structure": {"cell": {"a": 5.763, "b": 6.871, "c": 7.739, "beta": 105.33}, "sites": [["Rb", "2e", 0.1772, 0.25, 0.2896], ["Ge", "2e", 0.4234, 0.25, 0.8808], ["Cl", "2e", 0.8236, 0.25, 0.8674], ["Cl", "4f", 0.3075, 0.0021, 0.6741]], "relaxed_in": "r²SCAN+rVV10", "before_relaxation": {"source": "a calculated one from the Alexandria database", "space_group": "P2_1/c", "cell": {"a": 8.676, "b": 7.265, "c": 11.704, "beta": 111.86}, "sites": [["Rb", "4e", 0.1924, 0.2287, 0.1783], ["Ge", "4e", 0.376, 0.7269, 0.9687], ["Cl", "4e", 0.1626, 0.5068, 0.9267], ["Cl", "4e", 0.1988, 0.5138, 0.4219], ["Cl", "4e", 0.3949, 0.7046, 0.7733]]}}, "notes_on_the_results": {"notes": ["DFT reaches this structure both by itself and after a learned potential has taken the relaxation's first steps. No distortion of lower symmetry was looked for, except any that an order of spins or orbitals brings, so the crystal may be unstable against one.", "The crystal's relaxation began in space group P2_1/c with 20 atoms in the primitive cell, and ended within 0.03 Å of the higher symmetry of space group P2_1/m.", "Another structure of this formula, one built by analogy with a form of RbGeI₃, in space group P2_12_12_1, lies 9 meV per atom above the crystal.", "No moments survive from a start with parallel spins.", "The band gap is direct, at a point near k = (0.5, 0.22, −0.48). Here k is in the reciprocal axes of the conventional cell."], "on_the_method": {"known_error": "On compounds with a large volume per atom in our tests, it missed measured formation enthalpies by 0.06 eV per atom and volumes by 1.7% on average. Its competing phases and elements may have used any of our builds. Put on one zero, their energies agreed within 0.13 meV per atom in nine of ten, but about one magnetic run in fifty ended in another state."}}, "run_times": {"relaxation_and_ground_state": ["The learned potential PET-MAD, first guess at the structure, which DFT may not use (20 atoms): 9 s on 4 vCPUs (Intel Xeon).", "r²SCAN+rVV10 single point, 3 runs: from 11 s to 14 s (both of those: 20 atoms, 18 k-points, spin-polarised) on 16 vCPUs (Intel Xeon), summing to 36 s.", "r²SCAN+rVV10 single point (10 atoms, 36 k-points, spin-polarised): 14 s on 4 vCPUs (Intel Xeon).", "r²SCAN+rVV10 relaxation, 6 runs: from 7 s (20 atoms, 12 k-points, 2 steps) to 21 s (20 atoms, 18 k-points, 7 steps) on 16 vCPUs (Intel Xeon), summing to 75 s.", "r²SCAN+rVV10 single point with band energies, 2 runs (10 atoms, 36 k-points): 11 s (bands at 100 k-points) and 11 s (bands at 45 k-points) on 16 vCPUs (Intel Xeon).", "r²SCAN+rVV10 single point with band energies (10 atoms, 36 k-points, bands at 37 k-points): 45 s on 4 vCPUs (Intel Xeon).", "Together these used 40 vCPU-minutes."]}}